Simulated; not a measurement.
{"formula": "Y3TaO7", "space_group": "C222_1", "property": "point defect", "of": {"defect": "Ti on Ta's site"}, "method": {"name": "r²SCAN supercell at one k-point, searched from several starting structures in PBEsol, corrected for its size, and set against HSE06's band edges", "program": "VASP 6.6.1, with our DFT code for the band edges and the permittivity, and pydefect 0.10.1 for the correction", "known_error": "Twenty-four acceptors' levels were 0.26 eV from measured ones on average, and mostly too deep, and localised holes were up to 0.8 eV too deep; formation energies were 0.5 eV off for Schottky and Frenkel pairs, nearly all in halides, and a like calculation of neutral oxygen vacancies was 0.8 eV off."}, "notes": ["Charges from +3 to −2 were calculated, in a supercell of 66 atoms whose images lie 9.8 Å apart. There, at one mean-value k-point, away from Γ, VASP relaxed 14 defect structures with PBEsol, and then, with r²SCAN, the best at each charge that the defect held. A relaxation stops, often at its first step in the second functional, once it is predicted to gain under 4 meV more in the first or 8 meV in the second, and that gain is counted. One that runs out of steps may have up to 50 meV left. The size correction (after Kumagai and Oba) uses a static permittivity of 22 to 24 by axis.", "Where Ti has a partly filled d or f shell, its levels are less sure, since r²SCAN misplaces such a shell.", "The remaining notes are on the crystal's structure and ground state.", "In a wide-gap oxide of Ti, V, Nb, Ta, Mo or W, the gap in r²SCAN is typically 0 to 15% below the measured edge of absorption, by our tests."], "caution": "Some of these results are doubtful; see the notes after them.", "structure": {"cell": {"a": 7.505, "b": 10.491, "c": 7.432}, "sites": [["Y", "4a", -0.0324, 0, 0], ["Y", "8c", 0.2328, 0.2675, 0.2579], ["Ta", "4a", 0.4982, 0, 0], ["O", "4b", 0, 0.1396, 0.25], ["O", "4b", 0, 0.433, 0.25], ["O", "4b", 0, 0.8712, 0.25], ["O", "8c", 0.1804, 0.3717, 0.5425], ["O", "8c", 0.2046, 0.3772, 0.9755]], "relaxed_in": "r²SCAN", "starting_structure": "a measured one from the Crystallography Open Database"}, "values": {"host_band_gap_eV": 5.15, "stable_charges": [1, 0, -1, -2], "further_charges_may_be_stable": true, "transition_levels": [{"charges": "+1/0", "above_valence_band_eV": null, "below_conduction_band_eV": null}, {"charges": "0/-1", "above_valence_band_eV": 0.95, "below_conduction_band_eV": 4.2, "kind": "hole localised at the defect"}, {"charges": "-1/-2", "above_valence_band_eV": 4.31, "below_conduction_band_eV": 0.83}], "formation_energy_with_fermi_level_at_valence_band_top_eV": {"+1": 0.37, "0": 1.25, "-1": 2.19, "-2": 6.51}, "formation_energy_with_fermi_level_in_mid_gap_eV": -0.38, "growth_for_these_energies": {"favours_the_defect": "most", "chemical_potentials_from_elements_at_0_K_eV": {"Ti": -8.38, "Ta": -9.08}, "in_equilibrium_with": ["O₂ gas at 1000 K and 1 bar", "solid Y₂O₃ from the Materials Project", "solid Y₂TiO₅ from the Materials Project"]}, "unpaired_electrons": {"+1": 0, "0": 1, "-1": 0, "-2": 1}, "capture_of_a_carrier": {"charge_before": 0, "captures": "electron", "zero_phonon_line_eV": 4.2, "relaxation_energy_eV": 1.28, "mean_phonon_energy_meV": 53, "huang_rhys_factor": 24.3, "classical_barrier_to_nonradiative_capture_eV": 1.67, "emission_peak_if_radiative_eV": 2.92, "emission_width_at_300_K_eV": 0.7}}, "ground_state": {"method": "r²SCAN", "program": "our DFT code", "energy_above_hull_meV_per_atom": 0, "magnetic_order": "none"}, "notes_on_the_results": {"notes": ["Aligned by the mean electrostatic potential, HSE06's valence-band top lies 0.73 eV below r²SCAN's, and its conduction-band bottom 0.34 eV above r²SCAN's, whose gap is 4.08 eV with the supercell's settings. These values leave out spin–orbit coupling, which narrows the ground state's gap by 0.07 eV. Unless it is said below, a deep level stays put while those edges move, so its depth changes by that edge's shift.", "The level (+1/0) isn't settled, since if the localised hole comes out too deep, it comes out too near the valence band. The crossing (+1/−1) doesn't depend on that, and lies 0.91 eV above the valence-band top. At the level (0/−1) the hole is localised on a single O (one with 1 Ti and 3 Y neighbours). Its energy is taken from the orbital that it empties, in the distorted cell with that orbital filled, since r²SCAN would spread it out, and moves with the valence-band top from r²SCAN to HSE06.", "At a charge of −1, it has 6 O at 1.89 to 2.05 Å, where Ta had 6 O at 1.93 to 2.02 Å. At a charge of −2, with one unpaired electron and 93% of the atoms' spin on one Ti, it has 6 O at 2.03 to 2.08 Å, where Ta had 6 O at 1.93 to 2.02 Å. At a charge of +1, it has 6 O at 1.80 to 2.12 Å, where Ta had 6 O at 1.93 to 2.02 Å, and lies 0.3 Å off the site, and 2 O atoms have moved 0.7 Å off their sites. At a charge of 0 the defect has the localised hole. 68% of its orbital is on one O, with 14% in all on two more O nearby. The first O's bond to Ti, of 1.89 Å, lengthens by 0.16 Å, and its 3 bonds to Y, of 2.25 to 2.86 Å, lengthen by between 0.03 and 0.36 Å. The O moves 0.26 Å relative to those neighbours.", "At a charge of 0 the defect can capture an electron from the conduction-band bottom, which frees 4.20 eV. The atoms then move, by 3.2 amu^½ Å in mass-weighted distance, and give 1.28 eV to phonons, so the emission peaks at 2.92 eV. Of that relaxation, 0.39 eV is the correction for the cell's size, mostly for the ions' polarisation beyond it. The motion and its forces are only those within the cell. By the forces that set off that motion, the phonons' mean energy is 53 meV, and so the Huang–Rhys factor is 24. That makes the band 0.61 eV wide at half its height in the cold, and 0.70 eV at 300 K. The two states' parabolas cross 1.7 eV up, which is the classical barrier to capture without light. Any error in HSE06's gap passes into these energies. Stiff modes rule the phonons' mean energy, so the Huang–Rhys factor is a lower bound. The electron is taken from its band's edge, though by this method it first traps itself in this crystal, by 0.84 eV, which would lower the zero-phonon line by as much. In our tests in GaN, this method's emission peaks were 0.15 to 0.9 eV too low.", "These further numbers aren't settled. A state at a charge of +2 isn't counted, since this method can't put a further, loosely held hole on the same footing as the trapped first one. If it is counted, then by r²SCAN's own states, at +3, +2, +1, 0, −1 and −2, without the trapped one, (+2/+1) lies 0.57 eV above the valence-band top.", "By this method a hole also traps itself in the perfect crystal, by 0.67 eV, so no more than the rest of its depth binds it to the defect.", "These numbers aren't settled, and are only for information. Counted from the valence-band top, the runs put the level (+1/0) at 0.88 eV.", "O₂ is taken as no richer than at 1000 K and 1 bar, and all else is at 0 K. With the Fermi level less than 2.95 eV below the conduction-band bottom its energy is below zero, so it would form until it had pushed the Fermi level back.", "By this method, the last electron at a charge of −2 is bound hardly more deeply, if at all, than one that traps itself in the perfect crystal, which gains 0.84 eV with its self-interaction avoided. So it may belong or pass to the host, and that charge may not be stable. The charge 0 is stable by only 0.03 eV, which is within this method's error, so it may not be stable at all. This Ti has no valence electron left to give once the defect's charge is −1, so at +1 the further holes are on the host's atoms, some of which may have formed a new bond. Only the nearest neighbours are listed, so longer bonds may be left out. In such a compound of Ta, HSE06's gap may be too wide as well as too narrow, and the levels' depths err with it. The edges' error also passes into the formation energies of charged states, and of those with a shallow or localised carrier.", "Another form of this crystal is 1 meV per atom lower, so this one may be unstable to a distortion that this supercell can't hold."]}, "run_times": {"this_property": ["Our DFT code, r²SCAN single point (22 atoms, 36 k-points): 15 s on 4 vCPUs (AMD EPYC).", "Our DFT code, HSE06 single point with band energies (22 atoms, 3×3×3 k-mesh, bands at 4 k-points): 82 s on 16 vCPUs (AMD EPYC).", "Our DFT code, r²SCAN single point with band energies (22 atoms, 64 k-points, bands at 4 k-points): 20 s on 4 vCPUs (AMD EPYC).", "Our DFT code, r²SCAN DFPT Γ-point phonons, permittivity and Born charges with their ground state (22 atoms, 36 k-points, further k-points of its own for the field's response): 81 s on 16 vCPUs (AMD EPYC).", "pydefect, finite-size charge corrections, 24 runs: 2 to 3 s each on 4 vCPUs (AMD EPYC), summing to 63 s.", "Its runs, timed or not, include those on the perfect crystal, and any on an element, but not those behind its hull of competing phases."]}}